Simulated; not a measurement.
{"formula": "SrFeRuO6", "space_group": "P312", "property": "band gap and magnetic moments under pressure", "method": {"name": "r²SCAN+U (U = 2.5 eV on Fe), from cells of slightly less and more volume with the shape and atoms relaxed, at 0 K", "program": "dft", "known_error": "In our tests of r²SCAN on nine mostly stiff crystals without moments, the gap's dE/d ln V was on average 1.0 eV from the measured one and its dE/dP 7 meV per GPa, though a soft crystal's error per GPa can be many times that, and those tests say nothing of a magnet's slopes."}, "notes": ["The remaining notes are on the crystal's structure and ground state.", "r²SCAN+U can choose the wrong magnetic order, or give one to a crystal that really has none."], "caution": "The crystal's structure or ground state is in some doubt; see the notes after the results.", "values": {"gap_slope_with_pressure_meV_per_GPa": 10.8, "gap_slope_with_log_volume_eV": -1.06, "least_direct_gap_slope_with_log_volume_eV": -1.05, "log_moment_slope_with_log_volume": 0.6, "hydrostatic_bulk_modulus_GPa": 97.9}, "structure": {"cell": {"a": 5.055, "c": 5.324}, "sites": [["Sr", "1a", 0, 0, 0], ["Fe", "1d", "1/3", "2/3", 0.5], ["Ru", "1f", "2/3", "1/3", 0.5], ["O", "6l", 0.3749, -0.0121, 0.6965]], "relaxed_in": "r²SCAN+U (U = 2.5 eV on Fe)", "starting_structure": "a calculated one from the Alexandria database"}, "ground_state": {"method": "r²SCAN+U", "program": "dft", "energy_above_hull_meV_per_atom": 74, "band_gap_eV": 0.53, "magnetic_order": "antiferromagnetic"}, "notes_on_the_results": {"notes": ["With 2% less and more volume (steps of 0.02 in ln V), and the shape and atoms relaxed, in the same magnetic order, the pressure changes by +2.03 and −1.88 GPa, which is a bulk modulus of 97.9 GPa. Each 1% of volume changes a by 0.17% and c by 0.65%.", "The r²SCAN+U gap changes by +19 meV when squeezed and by −23 meV when stretched, so dE/d ln V is −1.06 eV and dE/dP is 10.8 meV per GPa.", "The gap stays direct, so the least direct gap has nearly the same slope.", "The integral of the spin density's size, which is 0.64 μB per atom, changes by −1.21% when squeezed and by +1.20% when stretched, so d ln m/d ln V is 0.60.", "The remaining notes are on the crystal's structure and ground state.", "The crystal has moments on Ru, which has no U, and in our tests on such compounds the gap in r²SCAN+U was typically a third of HSE06's.", "The ground state leaves out spin–orbit coupling, which is strong on Ru, and can change or remove the moments, and with them the order and any gap."]}, "run_times": {"this_property": ["r²SCAN+U relaxation in a fixed cell, 7 runs (18 atoms, 256 k-points, spin-polarised): from 19 s (1 step) to 29 s (3 steps) on 16 vCPUs (AMD EPYC), summing to 2.8 min.", "r²SCAN+U single point with band energies, 3 runs (18 atoms, 256 k-points, bands at 31 k-points, spin-polarised): 19 to 23 s each on 16 vCPUs (AMD EPYC), summing to 64 s.", "Together these used 62 vCPU-minutes."]}}